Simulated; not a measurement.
{"material": "amorphous Ti₇₂Ta₂₈ oxide", "nominal_atomic_percent": {"O": 68.15, "Ta": 8.92, "Ti": 22.93}, "how_its_cells_were_made": "The learned potential PET-MAD-S 1.6 cooled 6 melts of about 100 atoms (starting temperature 3500 to 4200 K) at 78 to 92 K/ps, with its pressure corrected to DFT's, to 45% of their starting temperature, and then to 300 K in a few ps. VASP, in r²SCAN+rVV10 without spin, then relaxed each glass's atoms and volume at 0 K. Springs kept the hot anions from pairing. So fast a quench leaves more disorder than a real glass has, and the composition may really crystallise or unmix.", "cell": "Number 3 of 6. One cell's values scatter about the glass's.", "atoms_in_the_cell": {"O": 66, "Ta": 8, "Ti": 23}, "structure": {"method": "A learned potential's quench, last relaxed in r²SCAN+rVV10 by our DFT code.", "cubic_cell_side_angstrom": 10.503, "positions_angstrom": {"O": [[5.37, 1.0, 9.32], [6.96, 6.02, 6.03], [3.69, 2.11, 6.53], [6.94, 7.18, 3.88], [9.05, 4.16, 5.58], [2.25, 10.25, 3.82], [2.84, 3.01, 0.23], [0.41, 5.94, 6.9], [9.07, 5.87, 2.13], [8.32, 9.43, 3.31], [8.14, 1.65, 9.87], [6.37, 6.16, 9.67], [8.39, 10.45, 7.93], [2.38, 5.45, 1.1], [3.16, 5.9, 6.3], [4.12, 9.2, 9.06], [3.71, 0.4, 1.61], [0.45, 3.33, 1.06], [6.17, 1.06, 6.72], [9.48, 1.29, 3.03], [9.49, 7.87, 7.81], [8.4, 5.05, 8.13], [4.29, 6.04, 3.22], [5.91, 1.53, 1.38], [10.32, 8.43, 2.38], [6.9, 1.04, 4.01], [4.66, 7.58, 0.76], [9.01, 7.01, 10.04], [5.24, 3.44, 10.27], [4.73, 3.48, 2.34], [9.66, 6.93, 4.79], [9.74, 9.54, 5.74], [4.27, 3.83, 4.96], [1.21, 6.29, 9.57], [6.98, 9.11, 5.81], [0.4, 10.22, 8.39], [10.32, 3.46, 3.8], [1.55, 8.06, 5.13], [5.52, 9.18, 2.72], [1.58, 3.72, 5.99], [2.01, 8.79, 0.06], [2.78, 0.83, 9.58], [2.31, 2.72, 3.22], [2.51, 4.39, 8.4], [4.41, 7.97, 4.94], [7.37, 7.66, 1.5], [5.22, 4.36, 7.5], [2.91, 10.12, 6.92], [4.39, 0.92, 4.36], [7.23, 3.01, 8.08], [9.92, 2.32, 7.9], [1.85, 5.45, 4.02], [1.0, 1.16, 5.85], [7.69, 4.18, 0.03], [7.71, 3.3, 2.67], [9.18, 9.81, 0.28], [6.81, 3.26, 5.21], [6.98, 8.94, 9.43], [6.3, 5.44, 1.73], [1.69, 8.03, 7.7], [2.62, 7.92, 2.47], [3.66, 6.65, 9.28], [0.85, 0.44, 1.65], [5.44, 7.53, 7.47], [8.78, 1.36, 5.66], [10.35, 4.33, 9.49]], "Ta": [[5.4, 7.89, 9.3], [9.96, 6.08, 8.67], [2.26, 9.74, 8.76], [8.79, 7.41, 3.17], [8.51, 2.69, 4.24], [2.88, 7.11, 4.24], [4.18, 1.67, 0.14], [0.69, 2.28, 2.49]], "Ti": [[6.93, 1.11, 8.44], [1.65, 4.33, 10.31], [6.36, 3.54, 1.48], [7.48, 4.46, 6.52], [5.43, 0.41, 2.83], [6.01, 7.59, 5.75], [2.42, 6.39, 7.92], [8.04, 10.24, 4.96], [7.86, 6.02, 0.71], [5.72, 7.22, 2.41], [3.53, 4.24, 3.4], [3.4, 3.98, 6.8], [0.03, 7.97, 6.15], [9.63, 10.06, 1.97], [5.35, 2.04, 5.48], [8.78, 9.1, 9.13], [2.28, 9.78, 2.15], [6.14, 4.43, 9.08], [0.48, 4.74, 5.24], [8.86, 3.11, 9.18], [2.82, 7.12, 0.47], [2.69, 0.67, 5.55], [10.14, 0.78, 7.03]]}}, "density": {"method": "The volume that VASP's r²SCAN+rVV10 gave after the learned potential's quench.", "known_error": "It was 4% from the measured density (root mean square) in 45 oxide glasses and dense films.", "g_per_cm3": 5.17}, "thermal_conductivity": {"method": "Calculated by the harmonic theory of Allen and Feldman, in r²SCAN+rVV10 without spin, by our plane-wave PAW DFT code. That relaxed the cell's atoms again at its volume, to 0.003 eV/Å, and found its force constants by perturbation theory, at 500 eV and Γ. They were interpolated to 4×4×4 wavevectors, with the long-ranged forces of the Born charges. A mode's diffusivity sums its couplings to the others by the heat flux, and we gave that sum's delta function a Gaussian's standard deviation of 1.2 meV, which is four spacings of the lower half of the modes. The modes have Bose–Einstein statistics, and the structure is frozen at every temperature. Anharmonicity, the long free paths of sound waves, any electrons' heat and a film's interfaces are left out.", "known_error": "It usually reads low, and it failed its check on films. For about 55 bulk oxide glasses at room temperature, it gave a median 0.8 of the measured value, and 0.65 to 1.1 for eight in ten. About a quarter of those were measured as diffusivities, which we multiplied by our own heat capacities. For 19 oxide and nitride films the median was 0.8 too, but that range was 0.5 to 1.6, and it predicted the changes between one laboratory's films no better than assuming none. In–Zn and In–Ga–Zn oxides read 0.45 to 0.75, and no oxide of Hf or Zr could be checked. Other temperatures are nearly unchecked, and the cold values can be much lower still, as Si₃N₄'s was at 100 K.", "at_300_k_w_per_m_k": 0.975, "along_x_y_and_z_at_300_k_w_per_m_k": [0.987, 0.926, 1.01], "by_temperature_w_per_m_k": {"100 K": 0.445, "150 K": 0.643, "200 K": 0.789, "250 K": 0.896, "300 K": 0.975, "400 K": 1.08, "500 K": 1.14, "600 K": 1.17}}, "dielectric_response": {"method": "Perturbation theory in r²SCAN+rVV10 by our DFT code, on a shifted 2×2×2 mesh, with the ions' part from the harmonic modes at Γ. One soft mode can dominate that part in a cell.", "known_error": "These weren't themselves checked against measurements. In 356 oxide cells both constants were a median 2% above those of a method in VASP, whose static constant erred by about 25% against measured oxides. That one was 1.6 to 1.8 times too high for five of nine films with much La or Zr, and only 0.4 to 0.6 of the four highest measured constants, those of Nb₂O₅, SrTa₂O₆, LaLuO₃ and a bismuth borate.", "electronic_dielectric_constant": 5.27, "static_dielectric_constant": 34.5, "mean_born_charges_e": {"O": -2.66, "Ta": 6.7, "Ti": 5.31}}, "run_times": ["r²SCAN+rVV10 relaxation, perturbation theory with a field and Allen–Feldman sums in our DFT code (97 atoms): 603 s on 16 vCPUs (AMD EPYC)."]}